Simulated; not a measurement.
{"formula": "Pb2UCl8", "space_group": "C2/m", "property": "orbital make-up of the electronic states", "method": {"name": "r²SCAN+rVV10, with Löwdin's projections of the states", "program": "our DFT code", "known_error": "In our tests on 61 crystals, our DFT code and VASP agreed within 0.05 eV on a centre and 1 point on a share nine times in ten, but another choice of orbitals often changes a share by 10 to 60% of itself, and typically moves a centre by 0.1 eV, or by 0.3 for an early metal's d and 0.7 for a metal's p."}, "notes": ["Our DFT code projects the states on free atoms' orbitals, made orthogonal by Löwdin's method, and our own script averages over energy, so counts and shares are approximate.", "A shell's centre is the mean energy of the middle 80% of its filled states, over all its element's atoms, and its marks are the means around their 10% and 90% points. Its count includes its share of the bonds, so a formally empty shell has one too.", "Energies are from the valence-band top, and states are counted down to −12 eV, or −17 for Pb 6s, Pb 6p, U 6d and Cl 3p. A shell may have gaps between its marks, so its centre is a mean and needn't be a level. Weight in a distant band can pull a mark far out, and the centre too.", "In reality the 5f states of U are much changed by spin–orbit coupling and by correlation, which are left out, so their figures are only a rough guide.", "The shares of the highest filled and the lowest empty state are means over any states that are degenerate with them. Those within 0.3 eV can differ, since a flatter band nearby can outweigh that state.", "The rest of the states lies in shells that aren't named, such as most elements' outer s, or in no orbital, as between the atoms. Most metals' empty p shells aren't projected on, so their neighbours' counts and shares take in part of that weight.", "The d shell of U is wide enough to take in part of the neighbours' states, so its weight in the filled states can be too high.", "These states are calculated without spin–orbit coupling, which would split Pb 6p.", "The remaining notes are on the crystal's structure and ground state.", "A partly filled 5f shell has several states in r²SCAN, and a calculation can end in one that is up to 0.1 eV per atom above the lowest, with another gap and another ranking of the magnetic orders. In our tests against measurement, r²SCAN bound uranium's fluorides and chlorides too strongly, by 0.06 to 0.24 eV per atom, and most at its highest valences.", "The ground state's moments on uranium are the spins alone, without the orbital moments that spin–orbit coupling brings. The real moments on uranium, and their order, may be quite different, or they may vanish.", "r²SCAN+rVV10 can choose the wrong magnetic order, or give one to a crystal that really has none."], "caution": "The crystal's structure or ground state is in some doubt; see the notes after the results.", "values": {"filled_shells": {"Pb 6s": {"electrons_per_atom": 2.0, "centre_eV": -7.18, "lower_mark_eV": -8.8, "upper_mark_eV": -1.9}, "Pb 6p": {"electrons_per_atom": 1.2, "centre_eV": null, "lower_mark_eV": null, "upper_mark_eV": -2.7}, "U 6d": {"electrons_per_atom": 2.1, "centre_eV": null, "lower_mark_eV": null, "upper_mark_eV": -2.9}, "U 5f": {"electrons_per_atom": 2.8, "centre_eV": -0.87, "lower_mark_eV": -3.2, "upper_mark_eV": 0.0}, "Cl 3p": {"electrons_per_atom": 5.4, "centre_eV": -3.06, "lower_mark_eV": -4.5, "upper_mark_eV": -2.1}}, "shares_within_0.3_eV_of_the_valence_band_top_percent": {"U 5f": 91, "Cl 3p": 8, "the rest": 1}, "shares_within_0.3_eV_of_the_conduction_band_bottom_percent": {"U 5f": 86, "Cl 3p": 10, "Pb 6p": 1, "the rest": 2}, "shares_of_the_highest_filled_state_percent": {"U 5f": 89, "Cl 3p": 11, "the rest": 1}, "shares_of_the_lowest_empty_state_percent": {"U 5f": 88, "Cl 3p": 8, "Pb 6p": 2, "the rest": 2}, "other_spins_edge_below_the_valence_band_top_eV": 1.58, "other_spins_edge_above_the_conduction_band_bottom_eV": 0.73, "top_and_bottom_have_opposite_spins": false}, "structure": {"cell": {"a": 12.155, "b": 9.11, "c": 6.19, "beta": 108.12}, "sites": [["Pb", "4i", 0.3464, 0, 0.5883], ["U", "2a", 0, 0, 0], ["Cl", "4i", 0.1246, 0, 0.7355], ["Cl", "4i", 0.4171, 0, 0.2021], ["Cl", "8j", 0.15, 0.1955, 0.2474]], "relaxed_in": "r²SCAN+rVV10", "starting_structure": "a calculated one from the Alexandria database"}, "ground_state": {"method": "r²SCAN+rVV10", "program": "our DFT code", "energy_above_hull_meV_per_atom": 55, "magnetic_order": "ferromagnetic", "kind_of_order_is_decided_in_this_method": false}, "notes_on_the_results": {"notes": ["Part of Pb 6p lies far down, among the s bands, which pull its lower mark down to −15.2 eV, and can pull its centre too, which comes out at −5.56 eV, so neither is given as a value.", "Part of U 6d lies far down, among the s bands, which pull its lower mark down to −15.5 eV, and can pull its centre too, which comes out at −6.10 eV, so neither is given as a value.", "The remaining notes are on the crystal's structure and ground state.", "The magnetic order is undecided, since the orders that were compared may have ended in different structures or states.", "r²SCAN puts the filled 5f levels of uranium too high and the empty ones too low, so the real gap may be much wider than r²SCAN's, as it was by 1.5 to 2 eV in our tests of three dioxides. The ground state leaves out spin–orbit coupling, which may narrow or close its gap."]}, "run_times": {"this_property": ["Our DFT code, r²SCAN+rVV10 single point with density of states (11 atoms, 126 k-points, 3,610-point k-mesh for the density of states, spin-polarised): 15 min on 16 vCPUs (Intel Xeon)."]}}